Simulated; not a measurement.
{"formula": "RbMn(NO2)3", "space_group": "R3", "property": "refractive index and optical absorption", "method": {"name": "r²SCAN+U by independent particles, moved to HSE06's gap, without excitons, local fields, phonons or spin–orbit coupling", "program": "dft", "known_error": "We have no test on magnets, and in our tests on 54 other crystals with direct gaps over 1.2 eV, it missed the refractive index measured below the gap by 3% on average."}, "notes": ["In a magnet one shift for all transitions is crude, and those within an ion's own shell, which colour many such crystals, are missing.", "The nitrite ion also absorbs light near 3.5 eV, by an excitation within the ion, which a band gap leaves out (in water at 354 nm: Holliman et al., 2017, Sci. Rep. 7, 11105).", "The onsets share the error of HSE06's gap. In our tests on eight chalcogenides of divalent manganese, HSE06 missed the measured gap by 0.3 eV on average, and was about 1 eV too narrow in the one oxide.", "The remaining notes are on the crystal's structure and ground state.", "In our tests on oxides of divalent Mn or Ni, the gap in r²SCAN with a U was mostly too narrow, by up to 1.8 eV.", "r²SCAN+U can choose the wrong magnetic order, or give one to a crystal that really has none."], "values": {"refractive_index_at_long_wavelengths": 1.71, "electronic_permittivity": 2.92, "refractive_index_at_589_nm": 1.74, "refractive_index_at_589_nm_by_polarisation": {"across c": 1.75, "along c": 1.73}, "birefringence_at_long_wavelengths": 0.02, "birefringence_at_589_nm": 0.019, "abbe_number": 28, "onset_of_direct_absorption_at_1_per_μm_eV": 4.0, "onset_above_band_gap_eV": 0.08, "onset_of_direct_absorption_at_10_per_μm_eV": 4.17, "direct_absorption_at_589_nm_per_μm": 0, "efficiency_of_an_ideal_solar_cell_0.5_μm_thick_by_direct_absorption_percent": 0.0}, "structure": {"cell": {"a": 7.45, "c": 8.95}, "sites": [["Rb", "3a", 0, 0, 0], ["Mn", "3a", 0, 0, 0.4613], ["N", "9b", 0.1782, 0.3908, 0.3035], ["O", "9b", 0.1037, 0.4413, 0.9528], ["O", "9b", 0.1039, 0.7186, 0.4102]], "relaxed_in": "r²SCAN+U (U = 1.7 eV on Mn)", "starting_structure": "a calculated one from the Open Quantum Materials Database"}, "ground_state": {"method": "r²SCAN+U", "program": "dft", "energy_above_hull_meV_per_atom": 190, "magnetic_order": "antiferromagnetic"}, "notes_on_the_results": {"notes": ["Every transition is moved up by 1.40 eV, which makes the least direct gap 3.99 eV, as in HSE06. The band gap in HSE06 is 3.91 eV, and without phonons nothing is absorbed between the two.", "The transition across r²SCAN+U's least direct gap is weak: its Kane energy 2|p|²/m is 0.03 eV, as a mean over polarisations (0.00 across c and 0.08 along c). The first transition at that point whose mean Kane energy is 1 eV or more lies 2.40 eV higher.", "The polarisations' onsets lie close together: their spread, from where one reaches 1 per μm to where all do, is 0.07 eV.", "Up to 11 eV, the mean ε₂, smoothed by 0.1 eV, has 7 peaks, of which the lowest in energy and the most prominent are 1.1 at 4.2 eV, 1.0 at 5.1 eV, 8.0 at 6.6 eV and 1.1 at 9.3 eV."]}, "run_times": {"this_property": ["HSE06 single point with band energies (22 atoms, 3×3×3 k-mesh, bands at 4 k-points, spin-polarised): 68 s on 16 vCPUs (Intel Xeon).", "r²SCAN+U single point with independent-particle optics (22 atoms, 5×5×5 k-mesh, 149 bands, k·p interpolation between the k-points, spin-polarised): 86 s on 16 vCPUs (Intel Xeon).", "r²SCAN+U single point with independent-particle optics (22 atoms, 5×5×5 k-mesh, 1 k-point for the optics, 44 empty bands, spin-polarised): 36 s on 16 vCPUs (Intel Xeon).", "Together these used 51 vCPU-minutes."]}}